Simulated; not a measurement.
{"formula": "TaSe3", "space_group": "P2_1/m", "property": "orbital make-up of the electronic states", "method": {"name": "r²SCAN+rVV10, with Löwdin's projections of the states", "program": "our DFT code", "known_error": "In our tests on 61 crystals, our DFT code and VASP agreed within 0.05 eV on a centre and 1 point on a share nine times in ten, but another choice of orbitals often changes a share by 10 to 60% of itself, and typically moves a centre by 0.1 eV, or by 0.3 for an early metal's d and 0.7 for a metal's p."}, "notes": ["Our DFT code projects the states on free atoms' orbitals, made orthogonal by Löwdin's method, and our own script averages over energy, so counts and shares are approximate.", "A shell's centre is the mean energy of the middle 80% of its filled states, over all its element's atoms, and its marks are the means around their 10% and 90% points. Its count includes its share of the bonds, so a formally empty shell has one too.", "Energies are from the Fermi level, and states are counted down to −17 eV. A shell may have gaps between its marks, so its centre is a mean and needn't be a level. Weight in a distant band can pull a mark far out, and the centre too.", "Densities of states are of both spins, and are converged to about 5%, except beside narrow peaks and in dips. Those at the Fermi level are averaged over about 0.1 eV, so beside a steep edge they take in its tail.", "The rest of the states lies in shells that aren't named, such as most elements' outer s, or in no orbital, as between the atoms. Most metals' empty p shells aren't projected on, so their neighbours' counts and shares take in part of that weight.", "These states are calculated without spin–orbit coupling, which would split Se 4p and Ta 5d.", "The remaining notes are on the crystal's structure and ground state.", "A crystal with this formula and space group has been made, but this one began from another, predicted structure, and needn't have the same arrangement of atoms."], "values": {"filled_shells": {"Ta 5d": {"electrons_per_atom": 3.8, "centre_eV": null, "lower_mark_eV": null, "upper_mark_eV": -1.6}, "Se 4p": {"electrons_per_atom": 4.3, "centre_eV": -4.13, "lower_mark_eV": -6.8, "upper_mark_eV": -1.8}}, "states_at_the_fermi_level_per_eV_per_atom": 0.24, "mean_states_per_eV_per_atom_in_ranges_from_the_fermi_level": {"−1.5 to 0 eV": 0.2, "−0.3 to 0 eV": 0.2, "0 to 0.3 eV": 0.28, "0 to 1.5 eV": 0.53}, "shares_at_the_fermi_level_percent": {"Se 4p": 49, "Ta 5d": 43, "the rest": 8}, "states_at_the_fermi_level_per_eV_per_atom_of_its_element": {"Ta 5d": 0.41, "Se 4p": 0.15}}, "structure": {"cell": {"a": 5.335, "b": 3.472, "c": 9.299, "beta": 97.97}, "sites": [["Ta", "2e", 0.2091, 0.25, 0.3313], ["Se", "2e", 0.0745, 0.25, 0.8285], ["Se", "2e", 0.5847, 0.25, 0.8291], ["Se", "2e", 0.7387, 0.25, 0.4533]], "relaxed_in": "r²SCAN+rVV10", "starting_structure": "a calculated one from the Alexandria database"}, "ground_state": {"method": "r²SCAN+rVV10", "program": "our DFT code", "energy_above_hull_meV_per_atom": 40, "magnetic_order": "none"}, "notes_on_the_results": {"notes": ["Part of Ta 5d lies far down, among the s bands, which pull its lower mark down to −10.4 eV, and can pull its centre too, which comes out at −4.10 eV, so neither is given as a value.", "Within 1.5 eV of the Fermi level the density of states, per eV and atom and averaged over about 0.1 eV, is highest (0.79) at +1.20 eV. Within 1.5 eV of the Fermi level it is lowest (0.17) at −0.40 eV.", "The remaining notes are on the crystal's structure and ground state.", "The crystal lies 40 meV per atom above another structure of this formula, one from the Materials Project in space group P2_1/m too but with its atoms arranged differently."]}, "run_times": {"this_property": ["Our DFT code, r²SCAN+rVV10 single point with density of states (8 atoms, 280 k-points, 1,729-point k-mesh for the density of states): 34 s on 16 vCPUs (AMD EPYC)."]}}